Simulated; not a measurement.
{"formula": "TlAgSn2Cl6", "space_group": "P1", "property": "Mössbauer parameters", "of": {"nucleus": "119Sn"}, "method": {"name": "r²SCAN+rVV10", "program": "dft", "known_error": "In our tests its isomer shifts missed 27 measured ones by 0.12 mm/s on average, and its splittings were typically a quarter off, and too large for tin(II)."}, "notes": ["The parameters are for atoms at rest. Velocities are for the γ ray of 23.87 keV. The splitting has the sign of eQVzz, for the excited level's tabulated quadrupole moment Q of −132 mb (Stone, IAEA, INDC(NDS)-0833, 2021). A site's number counts its element's sites in the structure's order.", "The isomer shift is against CaSnO₃ or SnO₂, from the density at the nucleus by a straight line that is fitted to the measured shifts of 27 sites. How well it ranks similar crystals hasn't been tested.", "Spin–orbit coupling is left out, which can move the gradients at and beside Tl and Sn. In our tests it moved some heavy elements' by next to nothing, and Bi's in Bi₂Se₃ by over half.", "The remaining notes are on the crystal's structure and ground state.", "r²SCAN+rVV10 puts Cu's and Ag's filled d levels too high, so such a compound's gap is typically 1 to 2 eV too narrow, and can close.", "With spin–orbit coupling a gap in r²SCAN+rVV10 is usually too narrow, so it needn't be nearer the real one than the gap without."], "caution": "The crystal's structure or ground state is in some doubt; see the notes after the results.", "values": {"sites": {"Sn1": {"isomer_shift_mm_per_s": 3.73, "quadrupole_splitting_mm_per_s": 1.07, "Vzz_1e21_V_per_m2": -12.8, "asymmetry": 0.2, "Vzz_axis": "at 51° to its shortest bond (to Cl)"}, "Sn2": {"isomer_shift_mm_per_s": 3.63, "quadrupole_splitting_mm_per_s": 1.37, "Vzz_1e21_V_per_m2": -16.5, "asymmetry": 0.2, "Vzz_axis": "at 43° to its shortest bond (to Cl)"}}, "mean_isomer_shift_mm_per_s": 3.68}, "structure": {"cell": {"a": 6.41, "b": 6.525, "c": 7.815, "alpha": 70.57, "beta": 70.29, "gamma": 69.08}, "sites": [["Tl", "1a", 0, 0, 0], ["Ag", "1a", 0.5749, 0.401, 0.5112], ["Sn", "1a", 0.2526, 0.3095, 0.2295], ["Sn", "1a", 0.7764, 0.734, 0.7037], ["Cl", "1a", 0.2585, 0.6521, 0.3176], ["Cl", "1a", 0.5296, 0.0402, 0.8738], ["Cl", "1a", 0.4045, 0.6139, 0.7875], ["Cl", "1a", 0.6553, 0.004, 0.4069], ["Cl", "1a", 0.8639, 0.5244, 0.1382], ["Cl", "1a", 1.0101, 0.1991, 0.5653]], "relaxed_in": "r²SCAN+rVV10", "starting_structure": "a calculated one from the Alexandria database"}, "ground_state": {"method": "r²SCAN+rVV10", "program": "dft", "energy_above_hull_meV_per_atom": 55, "magnetic_order": "none"}, "notes_on_the_results": {"notes": ["By Löwdin's projections, Sn1's valence shell holds 1.86 s and 1.44 p electrons, of which the p orbital along the axis of Vzz holds 0.58 electrons, and the two across it 0.43 each on average; Sn2's valence shell holds 1.85 s and 1.45 p electrons, of which the p orbital along the axis of Vzz holds 0.61 electrons, and the two across it 0.42 each on average. These counts move charge from anions to cations, so they compare only between sites with like neighbours, and to about 0.03 electron. In our tests an imbalance of under 0.2 electron followed the gradient poorly. In a few test crystals an s electron was worth about +3.6 mm/s of shift, and a p electron −0.4.", "The remaining notes are on the crystal's structure and ground state.", "The crystal's relaxation moved far from the starting structure."]}, "run_times": {"this_property": ["r²SCAN+rVV10 single point with electric field gradients (10 atoms, 168 k-points): 17 s on 16 vCPUs (Intel Xeon).", "r²SCAN+rVV10 single point (10 atoms, 168 k-points): 26 s on 16 vCPUs (Intel Xeon).", "Together these used 11 vCPU-minutes."]}}